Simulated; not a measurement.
{"series": "Capture at the levels of Y_Hf–H_i in monoclinic HfO₂", "what_changes": "the charge", "about": "These values are gathered from the members' own records, and the series may have further members that aren't given here. A pair of members is compared in the methods that have both. The methods disagree on it if two put it in opposite orders, each by more than any stated margin, and it's otherwise too close to tell if one is within that margin. Signs are counted likewise. A percentage is null where the mean size is within the margin. Agreement between methods doesn't show that they're right.", "quantities": [{"quantity": "the level above the valence band, in eV", "methods_and_checks": ["DFT, in supercells of 120 to 224 sites, with the screened hybrid HSE06, r²SCAN with 1/ε∞ of exact exchange (DD-r²SCAN), the middle-range hybrid HISS and plain r²SCAN. Each has its own band edges and its own curves, along the line between the two charges' minima. A small v is a vacancy. HSE06's levels passed their lab check, missing 55 measured ones, mostly in Si, Ge and GaN, by 0.13 eV on average (10% of the gap), while HISS's and r²SCAN's failed it. HSE06's differences within a host missed by 0.14 eV, nearly their own mean size, its only three in oxides were about 0.4 eV too shallow, and no gate oxide or silicon nitride was checked."], "members": [{"member": "(+1/0)", "note": "Its own record has further notes.", "HSE06": 0.29, "DD-r²SCAN": 0.77, "HISS": 0.81}, {"member": "(0/-1)", "note": "-1 is never the stable charge. It's outside the gap in r²SCAN.", "HSE06": 5.59, "DD-r²SCAN": 6.11, "HISS": 6.35, "r²SCAN": 4.73}], "agreement": {"margin": 0.03, "all methods": {"on_each_member's_sign": {"agree": 2, "disagree": 0}, "on_each_pair's_order": {"disagree": 0}}, "DD-r²SCAN against HSE06": {"on_each_member's_sign": {"agree": 2, "disagree": 0}, "on_each_pair's_order": {"disagree": 0}, "mean_difference": 0.5, "mean_absolute_difference_as_percent_of_the_mean_size": 17.0, "mean_absolute_difference_in_changes_between_members_as_percent_of_their_mean_size": 0.8}, "HISS against HSE06": {"on_each_member's_sign": {"agree": 2, "disagree": 0}, "on_each_pair's_order": {"disagree": 0}, "mean_difference": 0.64, "mean_absolute_difference_as_percent_of_the_mean_size": 21.8, "mean_absolute_difference_in_changes_between_members_as_percent_of_their_mean_size": 4.5}}}, {"quantity": "the mean of the two charges' relaxation energies, in eV", "methods_and_checks": ["DFT, in supercells of 120 to 224 sites, with the screened hybrid HSE06, r²SCAN with 1/ε∞ of exact exchange (DD-r²SCAN), the middle-range hybrid HISS and plain r²SCAN. Each has its own band edges and its own curves, along the line between the two charges' minima. A small v is a vacancy. These missed their lab check: 20 in HSE06, mostly in GaN, were too large by 0.17 eV on average (53% of their mean), as an offset and not a factor, though changes within a host were good to 28%."], "members": [{"member": "(+1/0)", "note": "Its own record has further notes. HSE06's, DD-r²SCAN's and HISS's rest on an extended curve.", "HSE06": 1.16, "DD-r²SCAN": 1.32, "HISS": 1.42}, {"member": "(0/-1)", "note": "-1 is never the stable charge. HSE06's, DD-r²SCAN's, HISS's and r²SCAN's rest on an extended curve.", "HSE06": 0.9, "DD-r²SCAN": 1.01, "HISS": 1.04}]}]}